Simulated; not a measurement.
{"formula": "HgInSeCl", "space_group": "P3m1", "property": "Bader charges", "method": {"name": "r²SCAN+rVV10, with Bader's analysis of the density", "program": "our DFT code", "known_error": "In our tests on over 100 crystals, our DFT code's and VASP's mean charges of an element differed by 0.01 e in the median, and by about 0.3 e at most, in perchlorates, where our DFT code's match a calculation with all the electrons."}, "notes": ["A Bader charge is not an oxidation state: in a salt it's usually smaller, and in an alloy it also counts how the atoms share the space.", "Our own script averages the atoms' charges, and gives any maximum of the density on a bond between two like atoms of a non-metal or metalloid to those atoms.", "The values leave out spin–orbit coupling.", "The remaining notes are on the crystal's structure and ground state.", "Without spin–orbit coupling, a narrow gap in r²SCAN+rVV10 of a compound of Sb, Te, Hg or Tl can be too wide as well as too narrow."], "values": {"mean_charges_e": {"Hg": 0.04, "In": 1.26, "Se": -0.72, "Cl": -0.57}, "mean_basin_volumes_Å3": {"Hg": 40.0, "In": 19.9, "Se": 32.2, "Cl": 34.2}}, "structure": {"cell": {"a": 4.017, "c": 9.036}, "sites": [["Hg", "1a", 0, 0, 0], ["In", "1b", "1/3", "2/3", 0.4486], ["Se", "1c", "2/3", "1/3", 0.3152], ["Cl", "1b", "1/3", "2/3", 0.707]], "relaxed_in": "r²SCAN+rVV10", "starting_structure": "a calculated one from the Alexandria database"}, "ground_state": {"method": "r²SCAN+rVV10", "program": "our DFT code", "energy_above_hull_meV_per_atom": 139, "magnetic_order": "none"}, "notes_on_the_results": {"notes": ["The remaining notes are on the crystal's structure and ground state.", "The crystal's relaxation began in space group Cm with 4 atoms in the primitive cell, and ended within 0.03 Å of the higher symmetry of space group P3m1."]}, "run_times": {"this_property": ["Our DFT code, r²SCAN+rVV10 single point with Bader charges (4 atoms, 288 k-points): 41 s on 4 vCPUs (Intel Xeon)."]}}